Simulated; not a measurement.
{"formula": "La3Al2CrO9", "space_group": "P-3m1", "property": "band gap", "method": {"name": "HSE06, without phonons or spin–orbit coupling", "program": "dft", "known_error": "In our tests on 44 magnetic insulators of 3d metals, HSE06 missed the measured gap, mostly an edge of absorption, by 0.7 eV on average, and was usually too wide."}, "notes": ["Whether the gap is direct is judged in the zone of the magnetic cell, which is twice as large as the crystal's primitive cell and folds its bands.", "Excitations within a partly filled d shell can absorb light far below this gap.", "The remaining notes are on the crystal's structure and ground state.", "r²SCAN+U can choose the wrong magnetic order, or give one to a crystal that really has none."], "values": {"band_gap_eV": 3.97, "gap_type": "indirect", "least_direct_gap_eV": 4.17, "sizes_of_the_largest_moments_within_atomic_spheres_μB": {"Cr": 2.37}}, "structure": {"cell": {"a": 5.396, "c": 6.615}, "sites": [["La", "1a", 0, 0, 0], ["La", "2d", "1/3", "2/3", 0.3344], ["Al", "2d", "1/3", "2/3", 0.8379], ["Cr", "1b", 0, 0, 0.5], ["O", "3e", 0.5, 0, 0], ["O", "6i", 0.1699, 0.8301, 0.6714]], "relaxed_in": "r²SCAN+U (U = 1 eV on Cr)", "starting_structure": "a calculated one from the Alexandria database"}, "ground_state": {"method": "r²SCAN+U", "program": "dft", "energy_above_hull_meV_per_atom": 16, "band_gap_eV": 2.91, "magnetic_order": "antiferromagnetic"}, "run_times": {"this_property": ["HSE06 single point with band energies (30 atoms, 30 k-points, bands at 5 k-points, spin-polarised): 89 s on 16 vCPUs (AMD EPYC)."]}}